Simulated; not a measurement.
{"material": "amorphous SiO₂/largely crystalline HfO₂ with an oxide layer of Ag", "family": "dipole layers between amorphous silica and largely crystalline hafnia", "design": {"dopant": "Ag", "codopant": null, "share": 50}, "added_cations_1e14_per_cm2": {"Ag": 7.26}, "method": "Learned potentials made this structure. NEP89 quenched the two films, and PET-MAD relaxed them, and then, with every mass set to 25 u, melted the middle of the stack at 5000 K, held it at 3200 K for 4.5 ps, cooled it to 1400 K in 9 ps and then to 100 K, and relaxed it. r²SCAN at 500 eV (PAW, Γ point, dipole correction) then relaxed it for up to 12 steps, towards 0.12 eV/Å. Atoms tagged 0 stayed where the potentials put them, and those tagged 2 moved as one body. The undoped stacks' and crystalline oxides' values were calculated beforehand in the DFT code, with the same PAW files. A threshold shift is the vacuum step of a blank, which is the same stack with a layer of HfO₂, less this stack's.", "check_against_measurements": "This method missed its check: for six elements, differences between mean shifts were 0.32 V off, where 0.25 was allowed and predicting no change gives 0.44. That supports a large change's direction, and not its size. The other quantities are unchecked. No measured shift was compared for Ag.", "limits": "There is no silicon channel, gate metal or fixed charge, and the layer was put at the interface by hand. The potentials have no explicit long-range electrostatics. PET-MAD's energies favour large dipoles more than r²SCAN's do, so it probably exaggerates differences between layers. The slab's free faces can set its gap. The melt's height is fixed by an assumed volume for each oxide, which the added thickness mostly repeats.", "note": "This is one small glass. Its step scatters from glass to glass by 0.6 to 1.2 V, depending on the layer, so only the mean of many is a prediction. A state's shares are as the DFT code divides it among the atoms, and another division would give other shares.", "zero_of_the_shifts": "The blank only adds HfO₂ to HfO₂, which should shift nothing, yet its vacuum step lies 0.26 ± 0.05 V from that of the stack with no layer, for an unknown cause. So the zero of these shifts is unsure by about that much, and those from the blank were mostly more negative than the measured ones.", "threshold_shift_of_all_cells_V": {"mean": -0.943, "standard_error": 0.082, "cells": 121, "mean_from_the_stack_with_no_layer": -0.669}, "r2SCAN": {"vacuum_step_hafnia_less_silica_eV": 0.267, "slab_gap_eV": 1.931, "highest_filled_state_shares": {"Si": 0.0, "O": 0.42, "Hf": 0.02, "Ag": 0.56}, "lowest_empty_state_shares": {"Si": 0.03, "O": 0.41, "Hf": 0.05, "Ag": 0.51}, "threshold_shift_V": -1.64, "largest_force_left_eV_per_angstrom": 0.086, "dopants": {"Ag": {"effective_coordination_number": 2.48, "oxygen_bond_angstrom": 2.22, "share_of_its_oxygens_on_Si": 0.46, "share_of_its_oxygens_on_Hf": 0.54}}, "Si_O_Si_bridges": 46, "oxygens_on_one_Si": 4, "O_O_bonds": 0}, "structure_from_the_learned_potentials": {"cell_angstrom": [10.5, 10.5, 29.0], "elements": "Si Si Si O Si O Si O O O O Si Si Si Si O O Si O Si Si O O Si O Si O O Si O O Si O Si O Si Si O Si Si Si O O O O O O O O Si O O O O Si O O O O O O O O O O O O O O O O O O Hf Hf O O O O O O O O O Hf O O O O O O O O Hf O O O Hf O Hf O O Hf O Hf Hf Hf O O O Hf O O Hf Hf O O Hf O O Hf Hf O O O Hf Hf O O Hf Hf O Hf O O O O Hf Hf O O Hf O O Ag Ag Ag O Ag O O Ag O Ag Ag Ag", "tags": "101111000111011101011101101001101000010001110000010101001001000001010111211112112111222122212111221211221122222222112222112121111211212112121221111111111111", "positions_angstrom": [[2.958, 6.198, 11.706], [4.583, 10.281, 6.419], [5.776, 5.819, 11.389], [1.964, 1.997, 12.374], [9.483, 9.485, 13.274], [8.368, 4.05, 10.368], [7.96, 3.932, 8.805], [3.571, 0.845, 5.662], [2.392, 4.998, 7.924], [1.016, 3.567, 14.18], [5.841, 6.669, 10.01], [8.553, 6.7, 12.23], [2.43, 1.911, 6.178], [3.069, 1.054, 11.716], [5.435, 2.617, 10.748], [2.868, 0.803, 10.114], [4.439, 0.126, 8.022], [1.452, 3.538, 12.629], [9.932, 1.533, 7.678], [9.257, 3.922, 11.713], [8.227, 1.24, 11.465], [4.484, 6.266, 12.237], [4.771, 2.489, 9.2], [2.139, 8.914, 13.05], [5.704, 4.181, 11.117], [3.667, 1.329, 8.824], [3.052, 6.319, 10.092], [2.744, 3.464, 5.75], [8.448, 7.494, 6.976], [8.946, 7.939, 13.216], [3.072, 10.079, 12.36], [3.612, 7.319, 6.706], [2.458, 4.756, 12.259], [7.721, 10.218, 6.238], [0.664, 5.128, 6.058], [2.115, 6.365, 8.755], [6.062, 6.389, 8.445], [8.722, 2.506, 12.389], [2.249, 4.91, 6.299], [8.604, 1.15, 8.531], [9.87, 1.815, 6.074], [4.428, 1.931, 11.827], [0.386, 8.862, 10.225], [8.992, 7.038, 10.725], [9.361, 3.34, 5.736], [0.924, 1.578, 5.609], [7.606, 2.42, 8.346], [9.434, 7.773, 8.254], [8.337, 8.736, 5.936], [10.145, 7.586, 9.694], [4.711, 6.505, 7.585], [6.734, 1.642, 10.956], [7.852, 10.403, 7.85], [8.519, 10.374, 12.273], [9.651, 4.77, 6.48], [9.295, 4.494, 8.053], [0.638, 6.324, 9.378], [6.132, 10.405, 5.893], [3.072, 6.178, 5.65], [9.658, 6.927, 17.864], [4.128, 8.732, 6.12], [7.008, 7.414, 7.67], [8.808, 6.131, 6.146], [6.715, 4.896, 8.434], [2.352, 7.602, 7.716], [0.604, 9.476, 13.038], [8.712, 0.802, 5.494], [2.166, 7.454, 12.347], [2.51, 1.845, 7.806], [9.056, 1.039, 10.069], [6.977, 6.358, 12.307], [0.314, 3.67, 11.463], [8.613, 1.683, 23.432], [3.039, 6.913, 19.347], [8.279, 10.414, 19.348], [4.341, 7.096, 17.857], [6.829, 6.967, 17.787], [8.583, 3.433, 21.478], [1.603, 6.908, 17.796], [4.913, 5.266, 15.982], [0.928, 8.669, 23.506], [4.446, 8.691, 19.876], [7.171, 5.174, 19.52], [1.9, 1.663, 19.583], [4.737, 5.171, 21.962], [8.616, 8.675, 23.442], [8.58, 10.422, 21.486], [4.438, 5.175, 19.69], [5.857, 3.424, 21.666], [3.367, 1.675, 23.444], [8.586, 6.933, 21.476], [4.45, 1.62, 19.776], [0.613, 6.927, 21.676], [3.064, 3.397, 19.334], [6.898, 10.304, 17.801], [9.708, 5.179, 19.817], [3.369, 8.666, 23.432], [7.327, 6.924, 23.058], [4.389, 10.315, 17.848], [9.993, 5.179, 21.963], [1.627, 10.425, 17.735], [7.184, 8.651, 19.699], [7.322, 3.428, 23.058], [3.334, 6.904, 21.484], [8.249, 6.888, 19.331], [3.08, 10.428, 19.352], [9.993, 8.674, 21.975], [3.328, 10.428, 21.487], [3.328, 3.415, 21.478], [3.367, 5.162, 23.438], [9.994, 1.676, 21.97], [0.926, 1.677, 23.5], [0.924, 5.177, 23.496], [7.324, 10.426, 23.066], [5.72, 8.658, 18.285], [9.652, 3.413, 17.863], [0.605, 3.426, 21.68], [2.078, 10.422, 23.075], [6.178, 8.672, 23.49], [0.606, 10.424, 21.692], [8.216, 3.44, 19.306], [5.622, 5.199, 17.932], [6.172, 5.175, 23.487], [1.906, 5.146, 19.607], [8.614, 5.183, 23.429], [0.437, 5.176, 18.23], [5.691, 1.653, 17.996], [7.184, 1.662, 19.488], [4.33, 3.294, 17.826], [2.076, 6.918, 23.069], [0.432, 8.638, 18.253], [1.921, 8.684, 19.61], [4.736, 1.676, 21.968], [9.72, 8.682, 19.829], [6.174, 1.681, 23.491], [9.711, 1.665, 19.831], [9.682, 10.432, 17.868], [4.745, 8.67, 21.965], [0.408, 1.691, 18.23], [5.852, 10.425, 21.681], [2.724, 8.788, 14.572], [2.077, 3.422, 23.067], [5.859, 6.921, 21.667], [9.384, 10.257, 14.716], [1.103, 10.146, 15.633], [5.429, 3.365, 15.222], [2.768, 4.144, 15.688], [1.608, 3.434, 17.726], [0.864, 10.375, 8.824], [9.177, 5.241, 12.652], [5.605, 1.351, 15.885], [10.258, 1.84, 14.552], [6.821, 3.445, 17.733], [4.179, 10.322, 15.295], [3.822, 6.993, 15.317], [7.5, 0.536, 15.39]]}, "structure_after_r2SCAN": {"cell_angstrom": [10.5, 10.5, 29.0], "elements": "Si Si Si O Si O Si O O O O Si Si Si Si O O Si O Si Si O O Si O Si O O Si O O Si O Si O Si Si O Si Si Si O O O O O O O O Si O O O O Si O O O O O O O O O O O O O O O O O O Hf Hf O O O O O O O O O Hf O O O O O O O O Hf O O O Hf O Hf O O Hf O Hf Hf Hf O O O Hf O O Hf Hf O O Hf O O Hf Hf O O O Hf Hf O O Hf Hf O Hf O O O O Hf Hf O O Hf O O Ag Ag Ag O Ag O O Ag O Ag Ag Ag", "tags": "101111000111011101011101101001101000010001110000010101001001000001010111211112112111222122212111221211221122222222112222112121111211212112121221111111111111", "positions_angstrom": [[2.859, 6.168, 11.704], [4.583, 10.281, 6.419], [5.682, 5.802, 11.383], [1.894, 1.999, 12.302], [9.278, 9.455, 13.322], [8.29, 4.054, 10.373], [7.96, 3.932, 8.805], [3.571, 0.845, 5.662], [2.392, 4.998, 7.924], [0.694, 3.457, 14.044], [5.782, 6.654, 10.002], [8.485, 6.662, 12.225], [2.43, 1.911, 6.178], [2.991, 1.032, 11.686], [5.385, 2.596, 10.765], [2.833, 0.796, 10.078], [4.439, 0.126, 8.022], [1.31, 3.503, 12.562], [9.932, 1.533, 7.678], [9.189, 3.888, 11.707], [8.161, 1.206, 11.462], [4.388, 6.255, 12.229], [4.771, 2.489, 9.2], [1.893, 8.896, 12.92], [5.607, 4.163, 11.132], [3.667, 1.329, 8.824], [3.031, 6.277, 10.091], [2.744, 3.464, 5.75], [8.448, 7.494, 6.976], [8.796, 7.89, 13.241], [2.88, 10.04, 12.272], [3.612, 7.319, 6.706], [2.326, 4.743, 12.267], [7.721, 10.218, 6.238], [0.664, 5.128, 6.058], [2.115, 6.365, 8.755], [6.062, 6.389, 8.445], [8.669, 2.471, 12.367], [2.249, 4.91, 6.299], [8.604, 1.15, 8.531], [9.87, 1.815, 6.074], [4.378, 1.86, 11.816], [0.398, 8.844, 10.203], [8.985, 7.03, 10.737], [9.361, 3.34, 5.736], [0.924, 1.578, 5.609], [7.606, 2.42, 8.346], [9.434, 7.773, 8.254], [8.337, 8.736, 5.936], [10.131, 7.569, 9.699], [4.711, 6.505, 7.585], [6.684, 1.631, 10.936], [7.852, 10.403, 7.85], [8.355, 10.324, 12.256], [9.651, 4.77, 6.48], [9.295, 4.494, 8.053], [0.629, 6.32, 9.361], [6.132, 10.405, 5.893], [3.072, 6.178, 5.65], [8.514, 6.782, 17.807], [4.128, 8.732, 6.12], [7.008, 7.414, 7.67], [8.808, 6.131, 6.146], [6.715, 4.896, 8.434], [2.352, 7.602, 7.716], [0.377, 9.465, 12.961], [8.712, 0.802, 5.494], [1.993, 7.424, 12.242], [2.51, 1.845, 7.806], [9.018, 1.009, 10.074], [6.911, 6.312, 12.27], [0.228, 3.649, 11.344], [7.412, 1.526, 23.368], [1.866, 6.764, 19.274], [7.128, 10.25, 19.295], [3.213, 6.9, 17.82], [5.709, 6.84, 17.744], [7.382, 3.276, 21.413], [0.456, 6.763, 17.72], [4.162, 5.118, 15.92], [-0.272, 8.512, 23.441], [3.262, 8.555, 19.797], [6.02, 5.039, 19.481], [0.743, 1.528, 19.541], [3.537, 5.014, 21.897], [7.416, 8.518, 23.377], [7.379, 10.265, 21.421], [3.267, 4.993, 19.638], [4.656, 3.267, 21.601], [2.166, 1.518, 23.38], [7.385, 6.776, 21.412], [3.292, 1.482, 19.701], [-0.588, 6.77, 21.612], [1.932, 3.247, 19.249], [5.768, 10.114, 17.758], [8.543, 5.023, 19.745], [2.168, 8.509, 23.368], [6.126, 6.767, 22.994], [3.249, 10.2, 17.753], [8.792, 5.022, 21.899], [0.47, 10.316, 17.707], [6.009, 8.498, 19.669], [6.121, 3.271, 22.994], [2.133, 6.747, 21.42], [7.11, 6.756, 19.274], [1.938, 10.301, 19.294], [8.792, 8.517, 21.91], [2.127, 10.271, 21.423], [2.128, 3.258, 21.414], [2.166, 5.005, 23.374], [8.793, 1.519, 21.906], [-0.274, 1.52, 23.436], [-0.277, 5.02, 23.432], [6.124, 10.269, 23.002], [4.57, 8.503, 18.241], [8.512, 3.263, 17.803], [-0.596, 3.269, 21.615], [0.877, 10.265, 23.011], [4.977, 8.515, 23.425], [-0.594, 10.267, 21.628], [7.087, 3.292, 19.255], [4.543, 5.067, 17.941], [4.971, 5.018, 23.423], [0.745, 4.996, 19.538], [7.413, 5.026, 23.364], [-0.703, 5.024, 18.167], [4.62, 1.502, 17.918], [6.026, 1.499, 19.419], [3.207, 3.124, 17.708], [0.876, 6.761, 23.004], [-0.727, 8.494, 18.162], [0.753, 8.548, 19.512], [3.536, 1.519, 21.903], [8.549, 8.534, 19.744], [4.974, 1.524, 23.426], [8.534, 1.512, 19.763], [8.519, 10.293, 17.788], [3.544, 8.513, 21.901], [-0.734, 1.559, 18.184], [4.652, 10.268, 21.617], [2.49, 8.735, 14.427], [0.876, 3.265, 23.002], [4.658, 6.764, 21.603], [9.116, 10.173, 14.759], [1.314, 9.944, 15.822], [4.81, 3.25, 15.117], [2.122, 3.971, 15.679], [0.476, 3.281, 17.671], [0.829, 10.409, 8.882], [9.117, 5.208, 12.644], [5.111, 1.262, 15.842], [10.229, 1.58, 14.589], [5.71, 3.31, 17.716], [3.981, 10.242, 15.006], [3.298, 6.883, 15.208], [7.115, 0.319, 15.618]]}, "run_times": ["melt and quench of 2 cells with the learned potential PET-MAD, 64 runs (156 atoms): 2,082 to 5,046 s each on 4 vCPUs (AMD EPYC, Intel Xeon).", "r²SCAN relaxation, 124 runs (156 atoms): 103 to 966 s each on 16 vCPUs (AMD EPYC, Intel Xeon).", "HSE06 single point, 4 runs (156 atoms): 426 to 676 s each on 16 vCPUs (AMD EPYC, Intel Xeon)."]}